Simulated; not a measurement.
{"formula": "Ge(SeO3)2", "space_group": "Pa-3", "property": "point defect", "of": {"defect": "Sb on Ge's site"}, "method": {"name": "r²SCAN supercell at one k-point, searched from several starting structures in PBEsol, relaxed in VASP, given its energies by single points in our DFT code, corrected for its size, and set against HSE06's band edges", "program": "VASP 6.6.1 for the supercells' structures, with our DFT code for their energies, our DFT code for the band edges and the permittivity, and pydefect 0.10.1 for the correction", "known_error": "Twenty donors' levels were 0.15 eV from measured ones on average, but the seven deeper than 0.1 eV were 0.4 off and the worst 1.4; formation energies were 0.5 eV off for Schottky and Frenkel pairs, nearly all in halides, and a like calculation of neutral oxygen vacancies was 0.8 eV off. All those tests but the oxygen vacancies' had VASP's energies for the supercells, and not our DFT code's. The cells weren't relaxed again in our DFT code, which would usually change the energies only slightly. A capture's relaxation and emission peak are more sensitive to that."}, "notes": ["Charges from +1 to −1 were calculated, in a supercell of 72 atoms whose images lie 11.0 Å apart. There, at one mean-value k-point, away from Γ, VASP relaxed eight defect structures with PBEsol, and then, with r²SCAN, the best at each charge that the defect held. A relaxation stops, often at its first step in the second functional, once it is predicted to gain under 4 meV more in the first or 8 meV in the second, and that gain is counted. One that runs out of steps may have up to 50 meV left. The size correction (after Kumagai and Oba) uses a static permittivity of 7.7.", "The remaining notes are on the crystal's structure and ground state.", "The gap in r²SCAN is typically 20 to 30% too narrow, by our tests."], "caution": "Some of these results are doubtful; see the notes after them.", "values": {"host_band_gap_eV": 5.09, "stable_charges": [1, -1], "further_charges_may_be_stable": true, "transition_levels": [{"charges": "+1/-1", "above_valence_band_eV": 4.1, "below_conduction_band_eV": 0.99}], "formation_energy_with_fermi_level_at_valence_band_top_eV": {"+1": -2.6, "0": 1.59, "-1": 5.6}, "formation_energy_with_fermi_level_in_mid_gap_eV": -0.05, "growth_for_these_energies": {"favours_the_defect": "most", "chemical_potentials_from_elements_at_0_K_eV": {"Sb": -2.3, "Ge": -3.47}, "in_equilibrium_with": ["O₂ gas at 1000 K and 1 bar", "elemental Se", "solid SbO₂ from the Materials Project"]}, "capture_of_a_carrier": {"charge_before": -1, "captures": "hole", "zero_phonon_line_eV": 4.01, "relaxation_energy_eV": 1.08, "mean_phonon_energy_meV": 73, "huang_rhys_factor": 14.8, "classical_barrier_to_nonradiative_capture_eV": 1.97, "emission_peak_if_radiative_eV": 2.92, "emission_width_at_300_K_eV": 0.7}}, "structure": {"cell": {"a": 7.799}, "sites": [["Ge", "4a", 0, 0, 0], ["Se", "8c", 0.3297, 0.3297, 0.3297], ["O", "24d", 0.0279, 0.7384, 0.4699]], "relaxed_in": "r²SCAN", "starting_structure": "a calculated one from the Materials Project"}, "ground_state": {"method": "r²SCAN", "program": "our DFT code", "energy_above_hull_meV_per_atom": 5, "magnetic_order": "none"}, "notes_on_the_results": {"notes": ["Aligned by the mean electrostatic potential, HSE06's valence-band top lies 0.74 eV below r²SCAN's, and its conduction-band bottom 0.44 eV above r²SCAN's, whose gap is 3.91 eV with the supercell's settings. Unless it is said below, a deep level stays put while those edges move, so its depth changes by that edge's shift.", "The formation energies and levels are from single points in our DFT code with r²SCAN, at the same k-point, on the structures that VASP relaxed: the perfect cell's and the defect's at charges of +1, 0 and −1. The elements' energies are our DFT code's too, as the chemical potentials are. The structures, the spins, the orbitals that decide which states count and the relaxation that follows a capture are VASP's. So are r²SCAN's own gap and band edges above, and the energy by which the perfect crystal traps a carrier, which therefore compares only roughly with the energies here.", "The level (+1/−1) takes more than one electron at once, but there the charge 0 lies 0.09 eV higher, so near that a negative U isn't shown.", "At a charge of +1, it has 6 O at 1.97 Å, where Ge had 6 O at 1.89 Å. At a charge of −1, it has 6 O at 2.19 Å, where Ge had 6 O at 1.89 Å.", "At a charge of −1 the defect can capture a hole from the valence-band top, which frees 4.01 eV. The atoms then move, by 2.7 amu^½ Å in mass-weighted distance, and give 1.08 eV to phonons, so the emission peaks at 2.92 eV. Of that relaxation, 0.29 eV is the correction for the cell's size, mostly for the ions' polarisation beyond it. The motion and its forces are only those within the cell. By the forces that set off that motion, the phonons' mean energy is 73 meV, and so the Huang–Rhys factor is 15. That makes the band 0.66 eV wide at half its height in the cold, and 0.70 eV at 300 K. The two states' parabolas cross 2.0 eV up, which is the classical barrier to capture without light. Any error in HSE06's gap passes into these energies. This capture is at the level (0/−1), 4.01 eV above the valence-band top and 1.09 eV below the conduction-band bottom. That isn't among the levels above, since the state at a charge of 0 misses being stable by 0.09 eV where it comes nearest. In that state, with one unpaired electron and 31% of the atoms' spin on one Sb, it has 6 O at 2.07 Å, where Ge had 6 O at 1.89 Å. Stiff modes rule the phonons' mean energy, so the Huang–Rhys factor is a lower bound. The hole is taken from its band's edge, though by this method it first traps itself in this crystal, by 0.43 eV, which would lower the zero-phonon line by as much. In our tests in GaN, this method's emission peaks were 0.15 to 0.9 eV too low.", "O₂ is taken as no richer than at 1000 K and 1 bar, and all else is at 0 K. With the Fermi level less than 2.60 eV above the valence-band top its energy is below zero, so it would form until it had pushed the Fermi level back.", "Only the nearest neighbours are listed, so longer bonds may be left out. HSE06 often makes so wide a gap too narrow, by a few tenths of an eV or, in the widest, by over 2 eV, so levels may lie further from one edge or both than is given, and one just inside the true gap may be missed. The edges' error also passes into the formation energies of charged states, and of those with a shallow or localised carrier.", "The remaining notes are on the crystal's structure and ground state.", "The crystal lies 5 meV per atom above another structure of this formula, one from the Materials Project in space group P2_1/c."]}, "run_times": {"this_property": ["Our DFT code, r²SCAN single point (36 atoms, 3×3×3 k-mesh): 11 s on 4 vCPUs (AMD EPYC).", "Our DFT code, HSE06 single point with band energies (36 atoms, 3×3×3 k-mesh, bands at 1 k-point): 56 s on 16 vCPUs (AMD EPYC).", "Our DFT code, r²SCAN single point with band energies (36 atoms, 54 k-points, bands at 4 k-points): 21 s on 4 vCPUs (AMD EPYC).", "Our DFT code, r²SCAN DFPT Γ-point phonons, permittivity and Born charges with their ground state (36 atoms, 3×3×3 k-mesh, further k-points of its own for the field's response): 76 s on 16 vCPUs (AMD EPYC).", "pydefect, finite-size charge corrections, 8 runs: 2 to 3 s each on 4 vCPUs (AMD EPYC), summing to 17 s.", "Our DFT code, r²SCAN single point, 4 runs (72 atoms, 1 k-point): from 21 s to 82 s (spin-polarised) on 4 vCPUs (Intel Xeon), summing to 3.1 min.", "Its runs, timed or not, include those on the perfect crystal, and any on an element, but not those behind its hull of competing phases."]}}